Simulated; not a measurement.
{"film": "fluorosilicate glass (SiOF) with 7% F", "guest": "W", "charge": "0", "method": "Plane-wave PAW DFT in our DFT code, at Γ, in fixed periodic cells with one added atom of the guest. Many starts were proposed by a learned potential, and r²SCAN found every structure here, with a cutoff of 330 eV, coarse grids and a held total spin. Energies are single points at those structures, with a free spin and the program's search for lower electronic states, in r²SCAN, r²SCAN+rVV10 and PBEsol at 570 eV, and in HSE06 and DD-PBE0 at 510 eV. (The cutoffs are smooth, and the program's warnings quote their upper ends, 10% higher.) Another method may prefer another site, spin or path than r²SCAN's. DD-PBE0 is PBE0 with 1/ε∞ of exact exchange, here 0.48. A full shell with a wide gap was tested for a magnetic state only in r²SCAN. There is no spin–orbit coupling, and no thermal or zero-point term. A cell's highest filled and lowest empty Kohn–Sham levels are given where they lie at the guest, shifted for its images, which can put them outside the gap.", "cells": "The film is modelled by 5 periodic cells, with no surface, which were chosen from 12 for a low energy and a wide gap. Each was built from chosen groups, with no dangling bond, by Wooten, Winer and Weaire's bond switching on our own rough springs, at a chosen 2.1 g/cm³, so its chemistry is assumed, and a deposited film has more defects. The learned potential PET-MAD-S 1.6 then relaxed each, with or without a brief anneal, and kept whichever of 50 or more local disturbances lowered it, and r²SCAN+rVV10 relaxed it to zero stress. This record uses 3 of them.", "check_against_measurements": "This film and charge haven't been checked. In the method's main check, which it missed, singly charged ions' barriers in SiO₂ and As₂Se₃ were about a quarter too low. Six looser comparisons were from 56% too low to 31% too high, and four disputed or doubtful measurements were missed by factors of 2 to 9.", "known_errors": "Cells' barriers scatter by a median 21% of their mean. A missed chain leaves a barrier too high, and a missed site too low. Searched twice as hard from another seed, 11 barriers under 2.8 eV moved by a mean of 7% (37% at worst). Higher ones are usually too high: 11 moved by a mean of 12% (39% at worst), mostly downwards. The RPA, at r²SCAN's structures, differed from 113 full shells' barriers by a mean of 4%, and VASP's r²SCAN from 14 barriers by 1%. In cells four times as large, 9 barriers at charge +1 moved by a mean of 1.4%, and 3 other saddles weren't found again. Real films have rarer and deeper traps, and other defects, than a few small cells do.", "film_alone": {"atoms_in_a_cell": {"Si": 36, "F": 8, "O": 68}, "density_g_per_cm3": 2.2, "r²SCAN_permittivity_at_Γ_as_a_median_of_three_cells": {"static": 3.58, "optical": 2.07}, "gap_at_Γ_eV": {"r²SCAN": 6.57, "r²SCAN+rVV10": 6.45, "PBEsol": 5.86, "HSE06": 7.68, "DD-PBE0": 10.86}}, "definitions": "A cell's barrier is the highest top on the lowest chain of hops found that takes the guest from its lowest site to a site at least 10 Å away, and counts from the lowest site. The search, in r²SCAN, pulled the guest from the low sites in many directions, ran elastic bands between some of them, converged the saddles that mattered, and relaxed to both sides of each. The other methods were run only at the first site and r²SCAN's one or two highest tops, so they can miss their own highest. It's that atom's own barrier, with no field and no other defect. The charge is the whole cell's, and the barrier has no correction for its images. The film's strain energy is that of its atoms as they stand, with the guest taken away, over the untouched film. Its lasting change compares the last site with the first, each emptied and relaxed. Two of the film's atoms count as bonded up to 0.33 Å over their covalent radii's sum, unless both are Si, Ge, B or P and they share two or more N, O or C neighbours. A bond is listed as broken or made only if their distance also changes by over 0.5 Å, and a metal's contacts with metals, Si or Ge aren't listed.", "this_charge's_mean_energy_over_the_stablest_at_mid-gap_eV": {"r²SCAN": 0.0, "HSE06": 0.36}, "mean_barrier_eV": {"r²SCAN": 2.86, "r²SCAN+rVV10": 2.88, "PBEsol": 2.84, "HSE06": 2.81, "DD-PBE0": 2.99}, "methods_spread_percent_of_r²SCAN's": 6, "methods_agree_on_the_cells'_order": false, "rates": {"about": "log₁₀ of the rate a second of such a move, from each method's mean barrier, with an assumed prefactor of 10¹³ a second, no field, and the film and the charge unchanged. An error of 0.2 eV is 1.5 powers of ten at 400 °C.", "100 °C": {"r²SCAN": -25.6, "r²SCAN+rVV10": -25.9, "PBEsol": -25.4, "HSE06": -25.0, "DD-PBE0": -27.4, "r²SCAN's_slowest_and_fastest_cells": [-32.9, -18.4]}, "400 °C": {"r²SCAN": -8.4, "r²SCAN+rVV10": -8.6, "PBEsol": -8.3, "HSE06": -8.0, "DD-PBE0": -9.4, "r²SCAN's_slowest_and_fastest_cells": [-12.4, -4.4]}}, "by_cell": {"cell 1": {"search": "11 paths that a learned potential proposed, 267 pulls (24 of them drawing together atoms of the film that had lost a bond) and 15 bands met 174 sites and 41 converged saddles, in 12,058 force calls, of which the last 3,985 gained little or nothing.", "barrier_eV": {"r²SCAN": 2.33, "r²SCAN+rVV10": 2.32, "PBEsol": 2.25, "HSE06": 2.34, "DD-PBE0": 2.44}, "r²SCAN": {"lowest_site": {"film's_bonds_changed": {"broken": {"Si–F": 1}}, "neighbours_Å": "F 1.90, O 2.34, Si 2.49", "guest's_Bader_charge_e": 0.93, "cell's_moment_μB": 4.0, "guest's_Hirshfeld_moment_μB": 3.46, "highest_filled_level": {"over_the_film's_valence_edge_eV": 3.66, "share_on_the_guest": 0.76}, "lowest_empty_level": {"over_the_film's_valence_edge_eV": 5.73, "share_on_the_guest": 0.68}, "film's_strain_energy_eV": 6.81, "atoms_within_3.6_Å_of_the_guest_xyz": "F -1.11 1.47 0.46; O 1.21 -1.99 -0.20; Si 1.04 0.48 -2.21; O 2.14 -0.75 -2.41; Si 2.52 -1.77 -1.24; Si 0.86 -3.14 0.94; O -0.75 -3.21 1.10; O -3.18 0.63 -1.35; O 1.88 1.88 -2.37; O 0.10 0.39 -3.56"}, "highest_top": {"distance_from_the_lowest_site_Å": 3.0, "film's_bonds_changed_since_then": {"made": {"Si–F": 1}}, "neighbours_Å": "O 2.26, Si 2.63, O 2.75, O 2.78", "guest's_Bader_charge_e": 0.44, "cell's_moment_μB": 4.0, "guest's_Hirshfeld_moment_μB": 3.72, "highest_filled_level": {"over_the_film's_valence_edge_eV": 3.91, "share_on_the_guest": 0.44}, "lowest_empty_level": {"over_the_film's_valence_edge_eV": 5.57, "share_on_the_guest": 0.64}, "film's_strain_energy_eV": 1.82, "atoms_within_3.6_Å_of_the_guest_xyz": "O 1.97 0.23 -1.09; Si -1.20 1.36 1.90; O -2.23 1.51 0.56; O -1.25 -0.23 2.47; O 2.24 1.96 0.82; Si 2.58 -1.32 -1.36; O -0.01 2.48 2.22; Si 2.90 1.55 -0.57; O 1.51 -2.28 -2.05; O 2.97 -1.87 0.10; F -2.12 -0.38 -2.88"}, "hops": [{"top_eV": 2.14, "neighbours_at_the_top_Å": "O 2.14, Si 3.10", "next_site_eV": 1.46, "neighbours_there_Å": "O 2.12, O 2.39, Si 2.52", "guest_moves_Å": 3.0, "film's_largest_move_Å": 2.0, "lesser_sites_passed": 1}, {"top_eV": 2.33, "neighbours_at_the_top_Å": "O 2.26, Si 2.63, O 2.75, O 2.78", "next_site_eV": 1.35, "neighbours_there_Å": "O 1.96, O 2.38, Si 2.50", "guest_moves_Å": 3.0, "film's_largest_move_Å": 1.2, "lesser_sites_passed": 1}, {"top_eV": 2.23, "neighbours_at_the_top_Å": "O 2.13, O 2.18", "next_site_eV": 0.94, "neighbours_there_Å": "O 1.91, O 2.30, Si 2.47", "guest_moves_Å": 0.8, "film's_largest_move_Å": 1.3}, {"top_eV": 1.42, "neighbours_at_the_top_Å": "O 1.91, Si 2.46, O 2.78, O 2.83", "next_site_eV": 0.84, "neighbours_there_Å": "O 1.96, O 2.30, Si 2.42, O 2.60", "guest_moves_Å": 1.4, "film's_largest_move_Å": 0.4}, {"top_eV": 2.15, "neighbours_at_the_top_Å": "O 2.22, Si 2.48, O 2.50, O 2.60", "next_site_eV": 1.0, "neighbours_there_Å": "O 1.97, F 2.29, Si 2.48, O 2.55", "guest_moves_Å": 3.7, "film's_largest_move_Å": 2.3, "lesser_sites_passed": 4}, {"top_eV": 2.05, "neighbours_at_the_top_Å": "O 2.14, O 2.23", "next_site_eV": 0.87, "neighbours_there_Å": "O 2.00, O 2.35, Si 2.48", "guest_moves_Å": 1.2, "film's_largest_move_Å": 1.6}], "film's_bonds_changed_at_the_end": {"broken": {"Si–O": 1}, "made": {"Si–F": 1}}, "lasting_change_in_the_film_eV": 0.0}}, "cell 2": {"search": "5 paths that a learned potential proposed, 762 pulls (316 of them drawing together atoms of the film that had lost a bond) and 17 bands met 356 sites and 50 converged saddles, in 29,244 force calls, of which the last 7,844 gained little or nothing.", "barrier_eV": {"r²SCAN": 3.4, "r²SCAN+rVV10": 3.4, "PBEsol": 3.01, "HSE06": 3.45, "DD-PBE0": 4.2}, "r²SCAN": {"lowest_site": {"film's_bonds_changed": {"broken": {"Si–F": 1, "Si–O": 2}, "made": {"Si–O": 1}}, "neighbours_Å": "F 1.85, O 1.85, Si 2.45, Si 2.48, F 2.53, O 2.60", "guest's_Bader_charge_e": 1.31, "cell's_moment_μB": 0, "highest_filled_level": {"over_the_film's_valence_edge_eV": 2.95, "share_on_the_guest": 0.71}, "lowest_empty_level": {"over_the_film's_valence_edge_eV": 4.62, "share_on_the_guest": 0.62}, "film's_strain_energy_eV": 11.86, "atoms_within_3.6_Å_of_the_guest_xyz": "F 1.62 -0.85 -0.25; O -1.38 1.24 -0.05; Si -0.04 0.35 -2.43; Si -0.68 -2.37 -0.31; F 0.76 -0.65 2.32; O 1.96 1.41 0.96; Si -1.85 2.21 -1.33; O -0.87 1.80 -2.55; F 0.65 -3.16 -0.72; O 1.48 0.51 -2.99; O -1.09 -3.19 1.07; Si 3.45 0.79 0.48; O -1.74 -2.79 -1.46"}, "highest_top": {"distance_from_the_lowest_site_Å": 9.0, "film's_bonds_changed_since_then": {"broken": {"Si–O": 4}, "made": {"Si–F": 1, "Si–Si": 1, "Si–O": 2}}, "neighbours_Å": "O 1.71, O 1.95, O 2.17, Si 2.39, O 2.85", "guest's_Bader_charge_e": 1.55, "cell's_moment_μB": 0, "highest_filled_level": {"over_the_film's_valence_edge_eV": 3.59, "share_on_the_guest": 0.71}, "lowest_empty_level": {"over_the_film's_valence_edge_eV": 5.58, "share_on_the_guest": 0.46}, "film's_strain_energy_eV": 15.15, "atoms_within_3.6_Å_of_the_guest_xyz": "O -0.55 -0.67 1.48; O 0.18 0.25 -1.92; O 1.75 1.13 0.59; Si -1.18 2.07 0.18; O -2.57 -0.99 -0.74; O 2.63 -0.49 -1.22; Si 1.59 -0.30 -2.48; Si 3.08 0.15 0.20; Si 1.22 2.39 1.58; O -0.36 2.74 1.49; O -2.78 1.60 0.23; Si -3.31 0.49 -0.86; O 3.12 -0.88 1.43"}, "hops": [{"top_eV": 1.25, "neighbours_at_the_top_Å": "O 1.75, F 1.82, Si 2.53, Si 2.55", "next_site_eV": 0.06, "neighbours_there_Å": "O 1.68, F 1.85, Si 2.56, Si 2.57, Si 2.64", "guest_moves_Å": 1.6, "film's_largest_move_Å": 3.9}, {"top_eV": 2.34, "neighbours_at_the_top_Å": "O 1.98, F 2.18, Si 2.35, O 2.39, O 2.40, F 2.41", "next_site_eV": 0.4, "neighbours_there_Å": "O 1.83, O 1.84, Si 2.50, F 2.57, Si 2.58", "guest_moves_Å": 2.6, "film's_largest_move_Å": 4.2, "lesser_sites_passed": 2}, {"top_eV": 2.91, "top_is": "the highest point of a pull or a band, as no saddle converged", "neighbours_at_the_top_Å": "O 1.86, O 2.11, O 2.33, Si 2.42, Si 2.46", "next_site_eV": 1.17, "neighbours_there_Å": "O 1.83, O 1.86, Si 2.46, Si 2.65", "guest_moves_Å": 1.6, "film's_largest_move_Å": 1.1, "lesser_sites_passed": 1}, {"top_eV": 2.6, "top_is": "the highest point of a pull or a band, as no saddle converged", "neighbours_at_the_top_Å": "O 1.80, O 2.16, Si 2.37, F 2.76, Si 3.32", "next_site_eV": 1.26, "neighbours_there_Å": "O 1.66, F 2.24, Si 2.40, O 2.43, Si 2.46", "guest_moves_Å": 0.9, "film's_largest_move_Å": 1.2, "lesser_sites_passed": 1}, {"top_eV": 3.39, "neighbours_at_the_top_Å": "O 1.66, O 2.02, Si 2.44, Si 2.69", "next_site_eV": 2.27, "neighbours_there_Å": "O 1.68, O 1.89, O 2.31, Si 2.46, O 2.64, Si 2.77, O 2.86", "guest_moves_Å": 3.2, "film's_largest_move_Å": 3.6, "lesser_sites_passed": 3}, {"top_eV": 3.4, "neighbours_at_the_top_Å": "O 1.71, O 1.95, O 2.17, Si 2.39, O 2.85", "next_site_eV": 1.4, "neighbours_there_Å": "O 1.69, O 1.92, O 2.17, Si 2.39", "guest_moves_Å": 6.4, "film's_largest_move_Å": 4.0, "lesser_sites_passed": 8}], "film's_bonds_changed_at_the_end": {"broken": {"Si–O": 4}, "made": {"Si–F": 1, "Si–Si": 1, "Si–O": 2}}, "lasting_change_in_the_film_eV": 5.72}}, "cell 3": {"search": "6 paths that a learned potential proposed, 393 pulls (95 of them drawing together atoms of the film that had lost a bond) and 24 bands met 264 sites and 33 converged saddles, in 20,697 force calls, of which the last 7,544 gained little or nothing.", "barrier_eV": {"r²SCAN": 2.86, "r²SCAN+rVV10": 2.93, "PBEsol": 3.27, "HSE06": 2.64, "DD-PBE0": 2.35}, "r²SCAN": {"lowest_site": {"film's_bonds_changed": {"broken": {"Si–F": 2}}, "neighbours_Å": "F 1.89, F 1.89, Si 2.49, Si 2.53, O 2.60", "guest's_Bader_charge_e": 1.3, "cell's_moment_μB": 2.0, "guest's_Hirshfeld_moment_μB": 1.59, "highest_filled_level": {"over_the_film's_valence_edge_eV": 3.13, "share_on_the_guest": 0.59}, "lowest_empty_level": {"over_the_film's_valence_edge_eV": 4.18, "share_on_the_guest": 0.68}, "film's_strain_energy_eV": 11.59, "atoms_within_3.6_Å_of_the_guest_xyz": "F -1.65 0.16 0.90; F 1.88 -0.01 -0.15; Si -0.08 -0.45 -2.45; Si -0.89 -2.22 -0.82; O 0.67 1.89 1.65; O 0.64 2.80 -0.79; O 1.48 -0.28 2.73; O -0.78 -1.95 -2.46; Si 1.24 3.10 0.70; Si 0.87 1.15 3.11; O -1.10 0.59 -3.20; F -2.09 2.86 0.16; O -2.41 -2.59 -0.37; O 1.30 -0.44 -3.32"}, "highest_top": {"distance_from_the_lowest_site_Å": 5.9, "film's_bonds_changed_since_then": {"broken": {"Si–Si": 1}, "made": {"Si–F": 2}}, "neighbours_Å": "F 2.20, O 2.39, Si 2.41", "guest's_Bader_charge_e": 0.35, "cell's_moment_μB": 4.0, "guest's_Hirshfeld_moment_μB": 3.62, "highest_filled_level": {"over_the_film's_valence_edge_eV": 3.66, "share_on_the_guest": 0.73}, "lowest_empty_level": {"over_the_film's_valence_edge_eV": 4.51, "share_on_the_guest": 0.75}, "film's_strain_energy_eV": 2.63, "atoms_within_3.6_Å_of_the_guest_xyz": "F -2.04 0.27 -0.76; O -0.29 2.13 1.05; Si 1.47 1.80 0.65; O 2.79 0.75 0.31; Si -2.77 -0.27 -2.13; O -2.69 1.43 1.75; O -1.60 -0.84 -3.03; Si -1.45 2.43 2.14; O 1.83 3.08 -0.31"}, "hops": [{"top_eV": 1.08, "neighbours_at_the_top_Å": "F 1.86, Si 2.47, O 2.70", "next_site_eV": 0.32, "neighbours_there_Å": "F 1.89, O 2.26, Si 2.47, O 2.78", "guest_moves_Å": 2.2, "film's_largest_move_Å": 1.3, "lesser_sites_passed": 2}, {"top_eV": 2.75, "neighbours_at_the_top_Å": "O 2.20, O 2.24, O 2.34, Si 2.40, O 2.60", "next_site_eV": 2.19, "neighbours_there_Å": "O 1.90, O 2.28, Si 2.44, O 2.45, Si 2.50", "guest_moves_Å": 2.9, "film's_largest_move_Å": 1.4, "lesser_sites_passed": 1}, {"top_eV": 2.74, "top_is": "the highest point of a pull or a band, as no saddle converged", "neighbours_at_the_top_Å": "O 1.87, O 2.23, Si 2.47, Si 2.50, O 2.63", "next_site_eV": 0.76, "neighbours_there_Å": "O 1.91, F 2.37, Si 2.39", "guest_moves_Å": 3.9, "film's_largest_move_Å": 2.7, "lesser_sites_passed": 1}, {"top_eV": 2.86, "neighbours_at_the_top_Å": "F 2.20, O 2.39, Si 2.41", "next_site_eV": 1.12, "neighbours_there_Å": "O 1.93, F 2.44, Si 2.44, O 2.51", "guest_moves_Å": 1.8, "film's_largest_move_Å": 1.9}, {"top_eV": 2.31, "neighbours_at_the_top_Å": "O 1.82, O 2.14, Si 2.48, Si 2.58", "next_site_eV": 1.4, "neighbours_there_Å": "O 1.85, O 1.90, Si 2.58, Si 2.63", "guest_moves_Å": 0.4, "film's_largest_move_Å": 2.0}, {"top_eV": 2.63, "top_is": "the highest point of a pull or a band, as no saddle converged", "neighbours_at_the_top_Å": "O 1.89, O 2.42, Si 2.48", "next_site_eV": 1.38, "neighbours_there_Å": "O 1.70, F 2.29, Si 2.48, Si 2.50, F 2.72", "guest_moves_Å": 4.2, "film's_largest_move_Å": 3.8, "lesser_sites_passed": 2}], "film's_bonds_changed_at_the_end": {"broken": {"Si–O": 2}, "made": {"Si–F": 2}}, "lasting_change_in_the_film_eV": 0.0}}}, "doubts": ["Some of these results are doubtful; see the notes after them."], "notes_on_the_results": {"doubts": ["In cell 2 the guest leaves the film damaged, so a lower way probably exists, which may be a collective one.", "At the highest top in cell 3, the state in r²SCAN, r²SCAN+rVV10, PBEsol, HSE06 and DD-PBE0 has a moment of about 4 μB, but the structure was found with 2.", "In cell 3 the single points put the barrier far from the search's own, so an electronic state probably differs."]}, "run_times": ["further relaxations at one charge, in r²SCAN at the searches' cutoff, in our DFT code, 3 runs (113 atoms): 200 to 289 s each on one H100.", "a stretch of the search for hops, in r²SCAN at the searches' cutoff, in our DFT code, 7 runs (113 atoms): 452 to 4,250 s each on one H100.", "searches for saddles and their ends with a learned potential, and not DFT, 6 runs (113 atoms): 626 to 1,122 s each on one shared H100.", "saddles from proposed paths, in r²SCAN at the searches' cutoff, in our DFT code, 3 runs (113 atoms): 232 to 582 s each on one H100.", "single points in r²SCAN, with the search for lower states, in our DFT code, 10 runs (112 to 113 atoms): 198 to 2,079 s each on 8 vCPUs (AMD EPYC 9755, Intel Xeon 6975P-C, Intel Xeon Platinum 8259CL).", "single points in r²SCAN, then r²SCAN+rVV10, then PBEsol, with the search for lower states, in our DFT code, 9 runs (113 atoms): 209 to 444 s each on 8 vCPUs (AMD EPYC 9755).", "single points in HSE06, then DD-PBE0, with the search for lower states, in our DFT code, 9 runs (113 atoms): 41 to 67 s each on one H100.", "relaxations of the film with the guest taken out, in r²SCAN at the searches' cutoff, in our DFT code, 3 runs (112 atoms): 250 to 575 s each on 4 vCPUs (AMD EPYC 9755)."]}